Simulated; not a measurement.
{"formula": "Bi3InS6", "space_group": "R3m", "property": "spin–orbit splittings at the band edges", "method": {"name": "r²SCAN with spin–orbit coupling", "program": "dft", "known_error": "In our tests on 11 semiconductors with no atom heavier than tellurium, r²SCAN's split-off energies were typically 5% under the measured ones (in Carrier and Wei, arXiv:cond-mat/0403409), while its gaps are usually too narrow, and its spin splittings have had only one test against measurement (Sakano et al., arXiv:1205.3005)."}, "notes": ["The bands, and so the gap, were made self-consistent with spin–orbit coupling, with no atom moved.", "Coordinates of k are in the reciprocal axes of the conventional cell.", "The remaining notes are on the crystal's structure and ground state.", "The ground state's two gaps alone don't show whether spin–orbit coupling has inverted the bands.", "Without spin–orbit coupling, the gap in r²SCAN+rVV10 of a compound of Pb, Bi or Po can be far wider than the real one, as it is in PbTe and Bi₂Te₃.", "With spin–orbit coupling a gap in r²SCAN+rVV10 is usually too narrow, unless the bands are inverted, so it needn't be nearer the real one than the gap without."], "caution": "Some of these results are doubtful; see the notes after them.", "structure": {"cell": {"a": 3.96, "c": 55.662}, "sites": [["Bi", "3a", 0, 0, 0], ["Bi", "3a", 0, 0, 0.103], ["Bi", "3a", 0, 0, 0.5041], ["In", "3a", 0, 0, 0.6022], ["S", "3a", 0, 0, 0.197], ["S", "3a", 0, 0, 0.2993], ["S", "3a", 0, 0, 0.41], ["S", "3a", 0, 0, 0.6927], ["S", "3a", 0, 0, 0.8034], ["S", "3a", 0, 0, 0.915]], "relaxed_in": "r²SCAN+rVV10", "starting_structure": "a calculated one, made by putting other elements into a structure from the Materials Project or the Crystallography Open Database and relaxing it with the learned potential PET-OMat"}, "values": {"r²SCAN_gap_without_the_coupling_eV": 1.2, "r²SCAN_gap_with_the_coupling_eV": 0.59, "valence_top_at": "near k = (0.01, 0.02, 1.49)", "conduction_bottom_at": "near k = (0, 0.01, 1.5)", "valence_spin_splitting_meV": 15, "valence_spin_splitting_coefficient_α_eV_Å": 0.24, "conduction_spin_splitting_meV": 11, "conduction_spin_splitting_coefficient_α_eV_Å": 0.45}, "ground_state": {"method": "r²SCAN+rVV10", "program": "dft", "energy_above_hull_meV_per_atom": 42, "magnetic_order": "none"}, "notes_on_the_results": {"notes": ["In so narrow a gap the coupling may have inverted the bands, which this calculation doesn't check.", "Without the coupling, neither edge is a threefold level that lies clear of the other bands, so no split-off energy is given.", "Spins at the valence edge: the band's two branches lie 15 meV apart. The edge lies 0.034 Å⁻¹ from the zone-boundary point k = (0, 0, 1.5), where time reversal makes them meet, and 4.6 meV higher than the band there. Near that point they part by 2αk, with a linear coefficient α of 0.24 eV Å across [0 0 1] and next to nothing along it. The spins circle round the point at right angles to k, in Rashba's pattern. Their component along any one axis makes up at most 50% of their squared length, with each direction of k weighted by its splitting squared.", "Spins at the conduction edge: the band's two branches lie 11 meV apart. The edge lies 0.013 Å⁻¹ from the zone-boundary point k = (0, 0, 1.5), where time reversal makes them meet, and 2.5 meV lower than the band there. Near that point they part by 2αk, with a linear coefficient α of 0.45 eV Å across [0 0 1] and next to nothing along it. The spins circle round the point at right angles to k, in Rashba's pattern. Their component along any one axis makes up at most 50% of their squared length, with each direction of k weighted by its splitting squared.", "The remaining notes are on the crystal's structure and ground state.", "The crystal's relaxation moved far from the starting structure."]}, "run_times": {"this_property": ["r²SCAN single point, 2 runs (10 atoms): 4 s (49 k-points) and 16 s (196 k-points) on 4 vCPUs.", "r²SCAN single point with band energies, 3 runs (10 atoms, 49 k-points): from 5 s (bands at 6 k-points) to 16 s (bands at 20 k-points) on 4 vCPUs, summing to 33 s.", "r²SCAN+SOC single point with band energies (10 atoms, 49 k-points, with a search for the band edges): 61 s on 16 vCPUs (AMD EPYC).", "Together these used 20 vCPU-minutes."]}}